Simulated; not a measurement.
{"formula": "ScMgRh", "space_group": "I4mm", "property": "electric field gradients and quadrupole couplings", "method": {"name": "r²SCAN", "program": "dft", "known_error": "In our tests on 74 crystals, 83 quadrupole couplings of various elements lay typically 10% from the measured ones, and within 25% four times in five, though small ones can be far off."}, "notes": ["The gradients are for atoms at rest. Vzz is the tensor's principal value of largest size. A coupling is the size of eQVzz/h, for the isotope's tabulated quadrupole moment Q (Stone, IAEA, INDC(NDS)-0833, 2021)."], "caution": "Some of these results are doubtful; see the notes after them.", "values": {"sites": {"Sc": {"Vzz_1e21_V_per_m2": 1.92, "asymmetry": 0.0, "Vzz_axis": "along c", "isotope": "45Sc", "quadrupole_coupling_size_MHz": 10.2, "highest_NQR_line_MHz": 2.19}, "Mg": {"Vzz_1e21_V_per_m2": 0.01}, "Rh": {"Vzz_1e21_V_per_m2": -2.11, "asymmetry": 0.0}}}, "structure": {"cell": {"a": 3.211, "c": 10.728}, "sites": [["Sc", "2a", 0, 0, 0], ["Mg", "2a", 0, 0, 0.2805], ["Rh", "2a", 0, 0, 0.6339]], "relaxed_in": "r²SCAN", "starting_structure": "a calculated one from the Alexandria database"}, "ground_state": {"method": "r²SCAN", "program": "dft", "energy_above_hull_meV_per_atom": 100, "magnetic_order": "none"}, "notes_on_the_results": {"notes": ["At Mg and Rh, a coarser mesh of k-points may change the gradient by up to a quarter, or by 0.04 × 10²¹ V/m² where it is small.", "At Mg the asymmetry comes out as 0.00, and 25Mg's coupling and highest NQR line as 0.065 and 0.02 MHz. Only Vzz is given as a value, and it shows only that the gradient is near zero, since in a metal so small a one may be mostly the k-mesh's noise."]}, "run_times": {"this_property": ["r²SCAN single point with electric field gradients (3 atoms, 19,773 k-points): 26 s on 16 vCPUs (Intel Xeon).", "r²SCAN single point with electric field gradients (3 atoms, 7,776 k-points): 30 s on 4 vCPUs (Intel Xeon).", "Together these used 8.9 vCPU-minutes."]}}